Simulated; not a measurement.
{"step": "Al(CH3CH(CH2)CH3)3Cl* → Al(CH3CH(CH2)CH3)3* + Cl*", "abbreviations": {"CH3CH(CH2)CH3": "isobutyl, C4H9"}, "face": "γ-TiAl(110)", "about": "Part of a network of reactions for the thermal atomic layer deposition of TiAl on itself. The slab was cut from the crystal at rev-vdW-DF2's lattice (a = 2.808, c = 4.064 Å), and is 8.4 Å thick, with its lowest 57% of atoms held and Al outermost. Its indices are those of the usual four-atom cell, whose a is √2 times that one. In rev-vdW-DF2 it had the lowest surface energy, by only 1 to 3%, of 8 endings of 5 low-index faces that aren't polar, each in its smallest cell, at chemical potentials midway between those of the film's equilibria with its two neighbouring solids. In rev-vdW-DF2's tests of this slab with Cl, CO and an adatom, a finer k-mesh than the energies' moved an energy of adsorption by up to 0.02 eV (1.3%), a wider cell (where the site was the same) by 0.02 eV (1.4%), and more held layers by 0.09 eV (6.0%), where the percentages are of those energies' mean size. The film is taken to be this form of the crystal, though it may grow in another, or be amorphous. The clean slab has no moment in rev-vdW-DF2, but r²SCAN+rVV10 has a magnetic state that is 5 meV an atom lower, which isn't used.", "method": "Plane-wave PAW DFT in our DFT code. rev-vdW-DF2 made the structures and vibrations, from starts that learned potentials proposed, and r²SCAN+rVV10, optB88-vdW and RPBE are single points on those structures. optB88-vdW is close kin to rev-vdW-DF2, so their agreement shows little, and RPBE has no dispersion, so it binds large fragments too weakly. A star marks what is adsorbed. Each fragment is alone in its cell on a clean face, where a film that grows is crowded and rough. Energies are electronic, with no zero-point energy unless they say so. The slab is Al64Ti48, with its lowest 64 atoms held, in a cell of 1.83 nm² by 27.5 Å, with a dipole correction. Its k-mesh is 2×2 shifted for structures and 2×2 shifted for energies, which are extrapolated from a Gaussian smearing of 0.2 eV. Each energy had a search for lower electronic states. rev-vdW-DF2's also tested for a magnet, and the other methods have spin only where it found one. Wavenumbers are with the slab held still, so by the reduced mass the stretch of a bond to one of its atoms is too low, by up to about half where that atom is much the lighter. Reactants and products are each at their lowest found, and apart, from runs that aren't among those timed here. For a metal complex that any cycle doses, a whole silane, H2, O2, O3 and N2O, that is only among the forms in which it lands from the gas. Atoms count as bonded within 1.22 times the sum of their covalent radii plus 0.1 Å, and hollows of different stacking aren't told apart.", "search": "The learned potential PET-MAD began 18 scans and 40 guesses with the bonds half made, and refined the lowest, which it also tried at 24 other places. Another learned potential climbed from 32 copies of the lowest tops. DFT tried 4 of the lowest paths, and a lower one may exist. Moves between sites and conformers are taken to be faster than the step. One calculator jumped between all these structures, which is the likely cause of any warning on its trajectory's energy.", "known_errors": ["Against 15 barriers of small molecules on Ru, Rh, Ir and NiAl, derived from measurements (three are those of functionals that match molecular beams, one of them RPBE), the mean absolute error was 0.41 eV (46% of the mean size) in rev-vdW-DF2, 0.50 (55%) in r²SCAN+rVV10, 0.35 (39%) in optB88-vdW and 0.16 (18%) in RPBE. On average rev-vdW-DF2 put the 7 from the gas 0.56 eV (77%) too low, the 5 splittings on the surface 0.29 eV (31%) too low and the 3 recombinations 0.28 eV (22%) too high. In rev-vdW-DF2, 29 differences between them of over 0.2 eV (0.87 on average) were 58% off, and 86% had the right sign. So rev-vdW-DF2 missed our pass mark (0.2 eV and 25%, with differences under 50% off and 85% right in sign). RPBE met it. Trends between faces are barely tested. No measured case had a halogen, a precursor or a large ligand, or was on Mo or a silicide.", "In all 26 whole reactions that were checked against tabulated enthalpies (of metal halides, carbonyls and RuO₄), all four methods put the way from the gaseous precursor to the film too far uphill, by a mean 1.6 to 1.9 eV a molecule (47% to 57% of the mean size). Their spread doesn't show this error, and how it's shared among the steps is unknown.", "A random 162 steps were searched again on PET-MAD alone, about three times as hard and from another seed. In rev-vdW-DF2 its top was over 0.1 eV lower (about 14% of a typical barrier) in 24, and that much higher in 11. Only 10 of the lower ones were converged saddles that lead to the products, and those were at most 0.5 eV lower.", "As a test of the program alone, VASP made r²SCAN+rVV10 single points on the same structures for 1099 steps of smaller fragments without spin. Its barriers differed from our DFT code's by a mean 0.004 eV (0.6% of their mean size), and by at most 0.03."], "outcome": "The top is a saddle that was converged on DFT's forces, with a negative curvature along its mode. DFT relaxations from its two sides gave the structures before and after it. Those could stop at 0.05 eV/Å, so either may be a shelf and no true minimum.", "reaction_energy_eV": {"rev-vdW-DF2": 0.2, "r²SCAN+rVV10": 0.1, "optB88-vdW": 0.37, "RPBE": 0.35, "range": "0.27 eV, 106% of their mean size (0.27 eV without RPBE)", "signs": "agree"}, "in_rev-vdW-DF2": {"apart": {"Al(CH3CH(CH2)CH3)3Cl*": "Cl to 1 Al", "Al(CH3CH(CH2)CH3)3*": "Al to 2 Al and 1 Ti; C to 1 Al (×2)", "Cl*": "Cl to 2 Al"}, "along_the_path": {"before": {"eV_against_the_top_on_the_structures_mesh": -0.52, "parting_Al1–Cl41_Å": 2.51, "bonded": "Cl to 1 Al"}, "top": {"eV_against_the_top_on_the_structures_mesh": 0.0, "parting_Al1–Cl41_Å": 4.32, "bonded": "Cl to 1 Al"}, "after": {"eV_against_the_top_on_the_structures_mesh": -0.2, "parting_Al1–Cl41_Å": 4.01, "bonded": "Cl to 2 Al and 2 Ti"}}, "at_the_top": {"bonds_to_the_slab_Å": {"Cl41–Al(s)": [2.24]}, "own_bonds_Å": {"Al1–C2": 1.98, "C2–C5": 1.54, "C5–C7": 1.53, "C5–C11": 1.53, "Al1–C15": 1.99, "C15–C18": 1.53, "C18–C20": 1.53, "C18–C24": 1.53, "Al1–C28": 1.99, "C28–C31": 1.54, "C31–C33": 1.53, "C31–C37": 1.53}, "bader_charge_e": -1.02, "bader_charges_e": {"Al1": 2.2, "C2": -0.69, "C5": 0.09, "C7": 0.01, "C11": 0.02, "C15": -0.68, "C18": 0.09, "C20": 0.01, "C24": 0.02, "C28": -0.68, "C31": 0.09, "C33": 0.02, "C37": 0.02, "Cl41": -0.83}, "work_function_eV": {"clean": 4.27, "with_it": 4.12}, "largest_move_of_a_slab_atom_Å": 0.33, "wavenumbers_cm-1": "47i 15 25 31 37 42 48 59 60 65 71 75 78 91 107 125 147 166 193 224 236 238 242 246 247 265 279 287 341 347 366 380 387 406 416 426 551 569 607 638 668 698 802 808 810 885 889 896 926 930 932 937 939 941 985 992 996 1024 1054 1062 1136 1141 1143 1147 1158 1167 1182 1185 1187 1256 1268 1273 1284 1301 1304 1338 1340 1346 1356 1358 1364 1377 1379 1384 1422 1428 1430 1431 1432 1435 1441 1446 1447 1449 1451 1453 2664 2729 2790 2853 2857 2880 2901 2902 2908 2909 2912 2914 2927 2928 2930 2968 2970 2972 2973 2975 2979 2986 2988 2990 2996 2999 3013", "structure_Å": "Al1 0.00 0.00 3.47; C2 -0.77 -1.73 4.06; H3 -1.86 -1.56 4.10; H4 -0.46 -1.86 5.11; C5 -0.51 -3.06 3.32; H6 -0.74 -2.90 2.24; C7 0.95 -3.50 3.41; H8 1.64 -2.75 2.99; H9 1.24 -3.66 4.47; H10 1.11 -4.45 2.88; C11 -1.44 -4.18 3.78; H12 -1.28 -5.10 3.21; H13 -2.50 -3.88 3.67; H14 -1.27 -4.41 4.85; C15 -1.25 1.52 3.74; H16 -2.19 1.24 3.22; H17 -1.52 1.50 4.82; C18 -0.88 2.96 3.37; H19 -0.54 2.96 2.30; C20 -2.07 3.91 3.45; H21 -1.81 4.93 3.13; H22 -2.91 3.54 2.84; H23 -2.44 3.97 4.49; C24 0.30 3.50 4.18; H25 0.55 4.53 3.88; H26 0.05 3.51 5.25; H27 1.20 2.89 4.05; C28 1.93 0.32 3.10; H29 2.33 -0.50 2.46; H30 1.98 1.24 2.48; C31 2.88 0.51 4.30; H32 2.46 1.27 4.98; C33 4.26 1.02 3.85; H34 4.17 1.96 3.29; H35 4.93 1.19 4.70; H36 4.74 0.28 3.18; C37 3.03 -0.79 5.10; H38 2.07 -1.16 5.48; H39 3.71 -0.65 5.96; H40 3.46 -1.59 4.46; Cl41 -3.62 -1.53 1.67; Al(s) -2.58 -0.23 0.18"}}, "notes": ["Whatever has over nine atoms other than H is in a wider cell than the rest. Each energy is taken against its own cell's clean slab."], "run_times": ["a search for a fragment's poses with the learned potential PET-MAD (153 atoms): 1,429 s on 16 vCPUs (AMD EPYC).", "a search for a step's saddles with the learned potential PET-MAD (153 atoms): 3,919 s on 16 vCPUs (Intel Xeon).", "rev-vdW-DF2 search for a saddle and its ends in our DFT code, with the learned potential PET-MAD choosing the steps, 2 runs (153 atoms): 1,137 to 3,636 s each on 16 vCPUs (AMD EPYC).", "rev-vdW-DF2 relaxation of a slab in our DFT code (112 atoms): 58 s on 16 vCPUs (AMD EPYC).", "rev-vdW-DF2 single point on a slab in our DFT code, with a search for lower electronic states, 3 runs (112 to 153 atoms): 32 to 1,192 s each on 16 vCPUs (AMD EPYC, Intel Xeon).", "r²SCAN+rVV10 single point on a slab in our DFT code, with a search for lower electronic states, 2 runs (112 to 153 atoms): 96 to 143 s each on 16 vCPUs (AMD EPYC).", "optB88-vdW single point on a slab in our DFT code, with a search for lower electronic states, 2 runs (112 to 153 atoms): 53 to 75 s each on 16 vCPUs (AMD EPYC).", "RPBE single point on a slab in our DFT code, with a search for lower electronic states, 2 runs (112 to 153 atoms): 35 to 68 s each on 16 vCPUs (AMD EPYC).", "searches for saddles and their ends with a learned potential, and not DFT (153 atoms): 16 s on one shared H100.", "rev-vdW-DF2 force constants of an adsorbate by finite differences in our DFT code, 7 runs (153 atoms): 1,020 to 2,479 s each on 16 vCPUs (AMD EPYC, Intel Xeon)."]}